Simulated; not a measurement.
{"formula": "KTaWO6", "space_group": "Ima2", "property": "electric field gradients and quadrupole couplings", "method": {"name": "r²SCAN", "program": "dft", "known_error": "In our tests on 74 crystals, 83 quadrupole couplings of various elements lay typically 10% from the measured ones, and within 25% four times in five, though small ones can be far off."}, "notes": ["The gradients are for atoms at rest. Vzz is the tensor's principal value of largest size. A coupling is the size of eQVzz/h, for the isotope's tabulated quadrupole moment Q (Stone, IAEA, INDC(NDS)-0833, 2021). A site's number counts its element's sites in the structure's order.", "Spin–orbit coupling is left out, which can move the gradients at and beside Ta and W. In our tests it moved some heavy elements' by next to nothing, and Bi's in Bi₂Se₃ by over half.", "We haven't compared a gradient at W with measurement, so the known error doesn't cover it.", "The remaining notes are on the crystal's structure and ground state.", "In a wide-gap oxide of Ti, V, Nb, Ta, Mo or W, the gap in r²SCAN is typically 0 to 15% below the measured edge of absorption, by our tests."], "caution": "The crystal's structure or ground state is in some doubt; see the notes after the results.", "structure": {"cell": {"a": 7.33, "b": 10.116, "c": 7.62}, "sites": [["K", "4b", 0.25, 0.165, 0], ["Ta", "4a", 0, 0, 0.375], ["W", "4b", 0.25, 0.7587, 0.6553], ["O", "4b", 0.25, 0.0695, 0.361], ["O", "4b", 0.25, 0.6773, 0.3698], ["O", "8c", 0.069, 0.6298, 1.0509], ["O", "8c", 0.0692, 0.6293, 0.6851]], "relaxed_in": "r²SCAN", "starting_structure": "a calculated one from the Materials Project"}, "values": {"sites": {"K": {"Vzz_1e21_V_per_m2": 2.16, "asymmetry": 0.16, "Vzz_axis": "at 71° to its shortest bond (to O)", "isotope": "39K", "quadrupole_coupling_size_MHz": 3.15, "highest_NQR_line_MHz": 1.58}, "Ta": {"Vzz_1e21_V_per_m2": -9.83, "asymmetry": 0.53, "isotope": "181Ta", "quadrupole_coupling_size_MHz": 753, "highest_NQR_line_MHz": 157}, "W": {"Vzz_1e21_V_per_m2": 36.7, "asymmetry": 0.06}, "O1": {"Vzz_1e21_V_per_m2": 0.83, "asymmetry": 0.4, "isotope": "17O", "quadrupole_coupling_size_MHz": 0.514, "highest_NQR_line_MHz": 0.15}, "O2": {"Vzz_1e21_V_per_m2": 2.18, "asymmetry": 0.19, "isotope": "17O", "quadrupole_coupling_size_MHz": 1.35, "highest_NQR_line_MHz": 0.402}, "O3": {"Vzz_1e21_V_per_m2": 2.95, "asymmetry": 0.13, "isotope": "17O", "quadrupole_coupling_size_MHz": 1.83, "highest_NQR_line_MHz": 0.546}, "O4": {"Vzz_1e21_V_per_m2": 3.13, "asymmetry": 0.19, "isotope": "17O", "quadrupole_coupling_size_MHz": 1.93, "highest_NQR_line_MHz": 0.576}}}, "ground_state": {"method": "r²SCAN", "program": "dft", "energy_above_hull_meV_per_atom": 0, "magnetic_order": "none"}, "notes_on_the_results": {"notes": ["The remaining notes are on the crystal's structure and ground state.", "The crystal's relaxation moved far from the starting structure."]}, "run_times": {"this_property": ["r²SCAN single point with electric field gradients (18 atoms, 5×5×5 k-mesh): 34 s on 4 vCPUs (Intel Xeon)."]}}